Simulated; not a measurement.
{"formula": "CrPuO3", "space_group": "Pnma", "property": "surface energy and band edges", "of": {"face": "(1 0 0)", "termination": "2 O, with Pu at 0.92 Å beneath it as cut"}, "method": {"name": "r²SCAN on a slab, with HSE06 for the band edges that are marked so", "program": "dft", "known_error": "Magnets with a gap are untested, and on ten faces of other crystals ionisation energies were on average 0.8 eV too low in r²SCAN and 0.4 eV off in HSE06, and up to 1.7 and 1.1 too low."}, "notes": ["The slab was started in the crystal's magnetic order, and no other was tried at the face.", "Its f electrons can settle in other orbitals than the crystal's, which isn't checked directly. In our tests that moved a metal's surface energy by about 0.1 J/m², and made an oxide's far too high.", "The band edges are the crystal's own, and leave out the face's states in the gap.", "The moments are sizes, for each element's outermost atoms, however deep those lie. Each is within a sphere whose radius is about 0.4 of its atom's shortest bond, so a change in that bond at the face changes the value by that alone.", "The cut breaks 19.1 Pu–O (2.50 to 3.01 Å) and 9.6 Cr–O (1.97 to 1.99 Å) bonds per nm², for the two new faces together.", "The slab's atoms weren't shaken in DFT, so any distortion that orders the orbitals at the face may have been missed. In our tests with a U on six faces whose ions have a choice of orbitals, shaking lowered two surface energies, by 12 and 23%.", "The slab is bare and stoichiometric. A learned potential (PET-OMat) chose its cut and starting positions, from which r²SCAN relaxed it, with its middle held. A reconstruction may have been missed.", "The remaining notes are on the crystal's structure and ground state.", "A partly filled 5f shell has several states in r²SCAN, and a calculation can end in one that is up to 0.1 eV per atom above the lowest, with another gap and another ranking of the magnetic orders.", "r²SCAN puts the filled 5f levels of plutonium too high and the empty ones too low, so the real gap may be much wider than r²SCAN's, as it was by 1.5 to 2 eV in our tests of three dioxides.", "With spin–orbit coupling a gap in r²SCAN is usually too narrow, so it needn't be nearer the real one than the gap without.", "r²SCAN can choose the wrong magnetic order, or give one to a crystal that really has none."], "caution": "Some of these results are doubtful; see the notes after them.", "values": {"surface_energy_J_per_m2": 1.49, "ionisation_energy_eV": 3.69, "electron_affinity_eV": 3.05, "ionisation_energy_hse06_eV": 4.93, "electron_affinity_hse06_eV": 1.97, "gap_at_face_eV": 0.32, "filled_surface_states_above_valence_top_eV": 0.15, "empty_surface_states_below_conduction_bottom_eV": 0.17, "tensile_surface_stress_averaged_over_directions_N_per_m": 1.3, "outer_atoms_move_out_from_slab_middle_A": {"O": -0.19}, "moment_within_spheres_of_topmost_atoms_μB": {"Pu": 4.37, "Cr": 2.28}, "their_moment_within_spheres_in_the_crystal_μB": {"Pu": 4.4, "Cr": 2.31}}, "structure": {"cell": {"a": 5.454, "b": 7.686, "c": 5.44}, "sites": [["Cr", "4a", 0, 0, 0], ["Pu", "4c", 0.0332, 0.25, 0.497], ["O", "4c", 0.4859, 0.25, 0.5702], ["O", "8d", 0.2019, 0.5345, 0.7019]], "relaxed_in": "r²SCAN", "starting_structure": "a calculated one from the Open Quantum Materials Database", "slab": {"atoms": 60, "thickness_A": 16.4, "surface_cell": {"a": 5.44, "b": 7.69, "gamma": 90.0}}}, "ground_state": {"method": "r²SCAN", "program": "dft", "energy_above_hull_meV_per_atom": 0, "magnetic_order": "antiferromagnetic", "kind_of_order_is_decided_in_this_method": false}, "notes_on_the_results": {"notes": ["In r²SCAN+U (U = 1 eV on Cr) the crystal has a gap of 0.36 eV. Here it's relaxed and cut without the U, which our slabs keep only for closed shells, or for magnets with a clear gap. The slab's d or f electrons may still have settled in other orbitals than the crystal's, which isn't checked directly.", "The values leave out spin–orbit coupling, which takes the crystal's gap from 0.64 to 0.48 eV, and can move both band edges.", "The remaining notes are on the crystal's structure and ground state.", "The ground state's moments on plutonium are the spins alone, without the orbital moments that spin–orbit coupling brings. The real moments on plutonium, and their order, may be quite different, or they may vanish.", "The magnetic order is undecided, since the lowest states are too close to rank with confidence.", "The gap depends on the order: in r²SCAN and on the same k-points, another state, with a net moment of 5.0 μB per formula unit, has a gap that is 0.30 eV narrower.", "In its magnetic order, a distortion shifts atoms by up to 0.02 Å, which is averaged out in the structure that is given."]}, "run_times": {"this_property": ["The learned potential PET-OMat, first guess at the structure, which DFT may not use (20 atoms): 9 s on 4 vCPUs (Intel Xeon).", "The learned potential PET-OMat, screening and relaxations of candidate slabs, 5 runs: from 77 s (at most 96 atoms, 1 face) to 3.8 min (at most 200 atoms, 1 face) on 16 vCPUs (Intel Xeon), summing to 11 min.", "r²SCAN relaxation in a fixed cell, 3 runs (spin-polarised, cell with vacuum): from 17 min (60 atoms, 15 k-points, 5 steps) to 46 min (40 atoms, 35 k-points, 7 steps) on 16 vCPUs, summing to 87 min.", "r²SCAN relaxation in a fixed cell (40 atoms, 15 k-points, spin-polarised, cell with vacuum, 15 steps): 90 min on 32 vCPUs (Intel Xeon).", "r²SCAN single point, 7 runs (spin-polarised): from 58 s (20 atoms, 180 k-points) to 54 min (40 atoms, 80 k-points, cell with vacuum) on 16 vCPUs, summing to 1.8 h.", "r²SCAN single point (60 atoms, 36 k-points, spin-polarised, cell with vacuum): 1.8 h on 32 vCPUs (AMD EPYC).", "r²SCAN single point with band energies, 2 runs (spin-polarised): 42 s (20 atoms, 96 k-points, bands at 1 k-point) and 30 min (60 atoms, 24 k-points, bands at 29 k-points, cell with vacuum) on 16 vCPUs.", "r²SCAN single point with band energies (20 atoms, 32 k-points, bands at 1 k-point, spin-polarised): 1.7 min on 4 vCPUs (Intel Xeon).", "HSE06 single point, 3 runs (spin-polarised): from 6.3 min (20 atoms, 32 k-points) to 81 min (40 atoms, 9 k-points, cell with vacuum) on 16 vCPUs, summing to 96 min.", "PBEsol+U single point, 2 runs (20 atoms, 18 k-points, spin-polarised): 57 to 86 s each on 4 vCPUs (Intel Xeon).", "PBEsol+U search for the lowest filling of the orbitals (20 atoms, 18 k-points, spin-polarised, light settings): 6.8 min on 4 vCPUs (Intel Xeon).", "HSE06 single point, with its SCF unconverged (40 atoms, 9 k-points, spin-polarised, cell with vacuum): 16 min on 16 vCPUs (Intel Xeon).", "r²SCAN single point, with its SCF unconverged, 3 runs (spin-polarised, cell with vacuum): from 23 min (60 atoms, 36 k-points) to 5.0 h (120 atoms, 18 k-points) on 16 vCPUs, summing to 10 h.", "r²SCAN single point, with its SCF unconverged, 2 runs (60 atoms, 100 k-points, spin-polarised, cell with vacuum): 68 min to 2.8 h each on 32 vCPUs (Intel Xeon).", "r²SCAN single point, out of memory, 2 runs (spin-polarised, cell with vacuum): 2 s (120 atoms, 18 k-points) and 5 s (60 atoms, 100 k-points) on 32 vCPUs (Intel Xeon).", "r²SCAN relaxation in a fixed cell, with its SCF unconverged (40 atoms, 15 k-points, spin-polarised, cell with vacuum): 12 min on 16 vCPUs (Intel Xeon).", "Together these used 495 vCPU-hours.", "These runs were for 4 cuts of its faces together."]}}